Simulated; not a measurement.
{"formula": "Zr3RhIrIn3", "space_group": "P-6", "property": "optical response and colour of a metal", "method": {"name": "r²SCAN", "program": "dft", "known_error": "In our tests on 21 metals, its reflectance near 633 nm missed the measured one by 4 percentage points in the median, but by 19 to 28 in copper, TiN and AuAl₂, and in an earlier test by 38 in VN."}, "notes": ["The spectrum is that of independent particles, without local fields or spin–orbit coupling. The free electrons' damping isn't calculated, but taken as 0.1 eV. The transitions between bands are smeared by 0.1 eV, and their lifetimes, which would smooth peaks and dips, are left out.", "A reflectance is a flat surface's at normal incidence, and the colour is that of its mirror reflection in daylight. They and ε are means over polarisations. The film is free-standing and has that mean ε, and the sunlight is AM1.5G. The sphere is far smaller than the wavelength, and a value for a range is a mean over photon energy.", "The lowest plasmon is taken as the first energy at which ε₁ rises through zero with an ε₂ under 2, or under 5 if that zero is sharp. The strongest peak of energy loss can lie far higher. Over 8 eV ε₁ often grazes zero, so the plasmon can be many eV wide, and another zero could have counted. Its energy hasn't been tested against measurement."], "structure": {"cell": {"a": 7.469, "c": 3.33}, "sites": [["Zr", "3j", 0.0911, 0.3353, 0], ["Rh", "1b", 0, 0, 0.5], ["Ir", "1d", "1/3", "2/3", 0.5], ["In", "3k", 0.4332, 0.3304, 0.5]], "relaxed_in": "r²SCAN", "starting_structure": "a calculated one from the Open Quantum Materials Database"}, "values": {"unscreened_plasma_energy_of_free_electrons_eV": 3.45, "least_unscreened_plasma_energy_over_polarisations_eV": 2.39, "polarisation_of_plasmon_and_onset": "along c", "lowest_plasmon_eV": 14.56, "interband_onset_eV": null, "reflectance_percent": {"450 nm": 51, "550 nm": 57, "633 nm": 57, "650 nm": 58}, "permittivity_at_633_nm": {"ε1": 0.77, "ε2": 26}, "interband_ε2": {"0.5 eV": 45, "0.75 eV": 46, "1 eV": 46, "1.25 eV": 36, "1.5 eV": 31, "2 eV": 25, "3 eV": 16, "5 eV": 10}, "colour_CIELAB": {"L*": 80, "a*": 0, "b*": 5, "C*": 5}, "sunlight_absorbed_by_an_opaque_piece_percent": 41, "daylight_through_a_10_nm_film_percent": 19, "width_of_hyperbolic_range_eV": 0.0, "absorption_of_a_small_sphere_in_water_um2_per_um3": {"400 to 700 nm": 13, "700 to 1350 nm": 4.2}, "mean_interband_ε2_from_800_to_2500_nm": 41}, "ground_state": {"method": "r²SCAN", "program": "dft", "energy_above_hull_meV_per_atom": 0, "magnetic_order": "none"}, "notes_on_the_results": {"notes": ["The free electrons' plasma energy is 3.45 eV (2.4 across c and 4.9 along c). The plasmon is given for light polarised along c, where the crystal conducts best. That polarisation's ε₁ first rises through zero at 1.47 eV, but with an ε₂ of 22 that is too damped to count as a plasmon. The lowest zero that is sharp, or has little loss, is the plasmon at 14.56 eV.", "Up to 8 eV, the mean ε₂ of the transitions between bands has a local peak of 48 at 0.7 eV. For light polarised along c, the ε₂ of the transitions between bands is already over 1 at 0.3 eV, the lowest energy that is looked at, so no onset is given. A clear window, in which it stays under 1 just above the plasmon, is looked for only where the plasmon lies under 5 eV.", "At 633 nm, depending on the polarisation, it reflects 58% across c and 56% along c, a contrast of 2 points.", "The absorption of a small sphere of it in water has no strong, clear peak between 0.5 and 5 eV, but rises to 49 μm² per μm³ by 5 eV. The sphere's plasmon needs ε₁ near −3.5 and a small ε₂.", "From 0.3 eV, the lowest energy that is looked at, to 1.46 eV, ε₁ is negative for one polarisation and positive for another, and that is the widest of several such stretches. But to count as hyperbolic it has to be larger in size than ε₂ in both, and no such range is 0.05 eV wide. Within that stretch it comes nearest at 0.55 eV, where ε is 39 + 48i across c and −48 + 59i along c."]}, "run_times": {"this_property": ["r²SCAN single point with independent-particle optics (8 atoms, 468 k-points, 72 empty bands, k·p interpolation between the k-points): 38 min on 4 vCPUs (AMD EPYC)."]}}